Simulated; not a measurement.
{"property": "hyperfine couplings of a paramagnetic defect, as ESR and ENDOR would see them", "host": "cubic BN", "formula": "BN", "defect": "O on a site of N next to a vacancy of B", "symbol": "O_N–v_B", "charge": -1, "spin_S": "1/2", "method": "Every coupling is calculated by DFT, and not measured, in the plane-wave PAW program VASP 6.6.1 (a patched build), with the tensors as in Szász, Hornos, Marsman and Gali (Phys. Rev. B 88, 075202). Each is under its method's name: the screened hybrid HSE06; DD-PBE0, an unscreened hybrid with a share of 1/ε∞ = 0.224 of exact exchange (with ε∞ from r²SCAN in our DFT code); the meta-GGA r²SCAN; or the GGA PBEsol. With less exact exchange a trapped carrier tends to spread further. The cell has 216 sites, on r²SCAN's lattice from our DFT code, with the Γ point alone, a cutoff of 400 eV and the PAW files B, N and O. The starting structure and the spin came from an earlier search over sites, shapes and spins, in r²SCAN and HSE06 in our DFT code. HSE06 relaxed it at that spin, aiming at forces under 0.05 eV/Å. Each method was then made self-consistent at that one structure and spin, from HSE06's orbitals. The contact term includes VASP's perturbative term for the core's polarisation at B, N and O, which VASP finds with a GGA's potential in every method. The calculation is scalar-relativistic, with no spin–orbit coupling, and so has no g shift and no orbital term. It has no vibrations either. Nuclear spins, moments and abundances are from EasySpin's table, after Stone (IAEA INDC(NDS)-0658 and 0650).", "lab_check": "For nuclei other than transition-metal guests' own, the method passed its check against 73 measured couplings of 45 centres: HSE06's median error in a coupling's size was 7%, with 65 within 30%. DD-PBE0's was 7%, r²SCAN's 10% and PBEsol's 19%. HSE06's median error in 16 measured quadrupole couplings' sizes was 8%, and 58 of 71 centres had the point group of their source's model. Signs weren't checked, and many of the measured values were read from abstracts or from others' tables. Another 8 measured centres have no finished calculation.", "known_error": "In tests in HSE06 on a few centres, the largest coupling of the atom with the most spin changed by up to 7% in a cell twice as large (5 centres, in SiC, AlN, Si₃N₄ and HfO₂), by up to 3% with a higher cutoff and finer grids (9 centres), and by under 1% when relaxed further (10). In the first two of those tests, weaker couplings changed by up to 11% and 6%. All of those were at the Γ point. For five more centres in smaller cells of InGaZnO₄, In₂O₃ and ZnO, three of them at a mean-value point, the higher cutoff and finer grids changed none by over 4%. In narrower gaps the spin reaches further, and the errors are larger: for Se⁺ in Si, in PBEsol, 512 sites on a mesh changed the nearest Si's coupling by about 20%, and a weaker one by over a factor of two. Each PAW file was tested on a few small radicals or free ions, against all-electron X2C in PySCF in the same functional, with the coupling's operator by our own code. Each isotope below has VASP's error in a for the worst test with s-like spin, and for the worst with pure p or d spin, whose a comes from polarisation alone, where there was such a test. Those errors are percentages of the all-electron HSE06 value, and a positive one lies on the side away from zero. With p or d spin, much of r²SCAN's and PBEsol's difference from HSE06 in a is this error in the core's treatment, so b and the atoms' spins compare the functionals more fairly. The field gradients weren't tested in that way. Quadrupole couplings of B, Zn, Ga, Ge and In may be somewhat off. Searching 61 defects again, with three times the random moves, found a lower state at 7 of their 183 stable charges (4%).", "definitions": "Couplings are for H = S·A·I, with the state's whole spin S, and include the sign of the isotope's magnetic moment. The isotropic part a is the contact term. The axial part b is half of the dipolar principal value of largest size, so an axial tensor has a + 2b along its axis and a − b across it. At g = 2, 28.0 MHz splits a line by 1 mT. Vzz is the electric field gradient's principal value of largest size, and η is |Vxx − Vyy|/|Vzz|. In the methods other than HSE06, b and Vzz are from the principal values whose axes lie nearest to HSE06's. An atom's spin is the net spin, in electrons, of all the space that is nearer to it than to any other atom, so a vacancy's is shared among its neighbours. The parts by angular momentum are those within its PAW sphere, which misses much of a diffuse orbital and can take in some of a neighbour's. Places are in Å from the defect's middle. They and the axes are in the Cartesian frame of the primitive cell below. A small v is a vacancy.", "structure_in_HSE06": {"in_words": "One O lies on a 4-fold site of N, with 3 B at 1.52 Å. A 4-fold site of B is empty, 1.73 Å from the O.", "atoms_as_element_x_y_z_spin": ["O -0.50 0.50 -0.50 0.00", "B -1.32 1.31 0.49 0.00", "B 0.49 1.31 -1.32 0.00", "B -1.32 -0.49 -1.31 0.00", "N 1.49 -1.45 -0.46 0.09", "N -0.47 -1.46 1.48 0.09", "N 1.50 0.48 1.49 0.63"]}, "spin_on_all_atoms_by_element": {"HSE06": {"B": -0.02, "N": 1.02, "O": 0.0}, "DD-PBE0": {"B": -0.01, "N": 1.01, "O": 0.0}, "r²SCAN": {"B": -0.02, "N": 1.02, "O": 0.0}, "PBEsol": {"B": 0.02, "N": 0.98, "O": 0.0}}, "isotopes": {"¹⁷O": {"I": "5/2", "γ/2π_MHz/T": -5.774, "Q_barn": -0.0256, "natural_abundance_percent": 0.038, "tests_on_radicals": {"with s-like spin": {"all_electron_a_in_HSE06_MHz": -275, "VASP's_error_percent": {"HSE06": 3, "r²SCAN": 15, "PBEsol": 6}}, "with pure p spin": {"all_electron_a_in_HSE06_MHz": -58.8, "VASP's_error_percent": {"HSE06": 5, "r²SCAN": 69, "PBEsol": 19}}, "VASP's_error_in_b_in_HSE06_percent": 2}}, "¹⁴N": {"I": "1", "γ/2π_MHz/T": 3.078, "Q_barn": 0.02044, "natural_abundance_percent": 99.632, "tests_on_radicals": {"with s-like spin": {"all_electron_a_in_HSE06_MHz": 127, "VASP's_error_percent": {"HSE06": 2, "r²SCAN": 13, "PBEsol": 5}}, "with pure p spin": {"all_electron_a_in_HSE06_MHz": 26.2, "VASP's_error_percent": {"HSE06": 6, "r²SCAN": 67, "PBEsol": 22}}, "VASP's_error_in_b_in_HSE06_percent": 3}}, "¹¹B": {"I": "3/2", "γ/2π_MHz/T": 13.663, "Q_barn": 0.04059, "natural_abundance_percent": 80.1, "tests_on_radicals": {"with s-like spin": {"all_electron_a_in_HSE06_MHz": 375, "VASP's_error_percent": {"HSE06": 1, "r²SCAN": 2, "PBEsol": 4}}, "with pure p spin": {"all_electron_a_in_HSE06_MHz": -22.0, "VASP's_error_percent": {"HSE06": 99, "r²SCAN": -81, "PBEsol": 5}}, "VASP's_error_in_b_in_HSE06_percent": 2}}}, "about_the_shells": "No symmetry was imposed on the runs. The approximate point group has those of the crystal's operations that keep the nearby atoms within 0.07 Å (0.2 Å in a flexible network, if its bonds match), and the main spins and their couplings within 15%, in HSE06 or on a mesh if one was run. Spins and tensors are averaged over it, since the supercell and its k-point often have less symmetry than the defect. Where they split like nuclei by more than that, the group found is too low. A shell is the nuclei of one element that lie about as far from the defect's middle and whose principal values match within about 5% of the largest, by symmetry or by chance. Its values are their mean, and its place, neighbours and axis are those of one of them. Only the defect's own atoms, those with the most spin and the most strongly coupled are given, and none that lies nearly as close to the defect's image in the next cell. The values are for one frozen structure, whose spin can be gathered on fewer atoms than ESR finds. A real centre that hops or tunnels between like distortions shows their average, and one on another of the host's sites may differ.", "approximate_point_group": "Cs", "shells": [{"nucleus": "¹⁷O", "count": 1, "role": "the defect's own", "place_Å": "-0.50 0.50 -0.50", "from_the_nearest_atom_with_the_most_spin_Å": 2.82, "neighbours": "3 B at 1.52 Å", "spin_on_each_atom": {"HSE06": 0.001, "DD-PBE0": 0.001, "r²SCAN": 0.002, "PBEsol": 0.003}, "spin_in_its_sphere_in_HSE06": {"p": 0.001}, "isotropic_a_MHz": {"HSE06": 3.18, "DD-PBE0": 3.2, "r²SCAN": 2.77, "PBEsol": 2.15}, "core's_part_of_a_in_HSE06_MHz": 0.2, "axial_b_MHz": {"HSE06": -0.51, "DD-PBE0": -0.48, "r²SCAN": -0.39, "PBEsol": -0.27}, "principal_values_in_HSE06_MHz": [3.8, 3.59, 2.16], "axis_of_b_in_HSE06": "0.67 0.31 0.67", "quadrupole_coupling_eQVzz/h_MHz": {"HSE06": 8.53, "DD-PBE0": 8.51, "r²SCAN": 8.36, "PBEsol": 8.2}, "η_in_HSE06": 0.01}, {"nucleus": "¹⁴N", "count": 1, "role": "the one with the most spin in HSE06", "place_Å": "1.50 0.48 1.49", "neighbours": "3 B at 1.51 to 1.52 Å", "spin_on_each_atom": {"HSE06": 0.631, "DD-PBE0": 0.618, "r²SCAN": 0.567, "PBEsol": 0.446}, "spin_in_its_sphere_in_HSE06": {"s": 0.027, "p": 0.449}, "isotropic_a_MHz": {"HSE06": 54.7, "DD-PBE0": 52.8, "r²SCAN": 63.6, "PBEsol": 34.0}, "core's_part_of_a_in_HSE06_MHz": -33.3, "axial_b_MHz": {"HSE06": 33.7, "DD-PBE0": 33.1, "r²SCAN": 30.8, "PBEsol": 23.6}, "principal_values_in_HSE06_MHz": [122, 21.1, 21.0], "axis_of_b_in_HSE06": "0.56 0.60 0.56", "quadrupole_coupling_eQVzz/h_MHz": {"HSE06": 2.34, "DD-PBE0": 2.22, "r²SCAN": 1.72, "PBEsol": 0.69}, "η_in_HSE06": 0.05}, {"nucleus": "¹⁴N", "count": 2, "place_Å": "1.49 -1.45 -0.46", "from_the_nearest_atom_with_the_most_spin_Å": 2.74, "neighbours": "3 B at 1.47 to 1.49 Å", "spin_on_each_atom": {"HSE06": 0.092, "DD-PBE0": 0.096, "r²SCAN": 0.112, "PBEsol": 0.144}, "spin_in_its_sphere_in_HSE06": {"s": 0.005, "p": 0.068}, "isotropic_a_MHz": {"HSE06": 11.9, "DD-PBE0": 11.9, "r²SCAN": 13.8, "PBEsol": 12.7}, "core's_part_of_a_in_HSE06_MHz": -4.91, "axial_b_MHz": {"HSE06": 5.22, "DD-PBE0": 5.4, "r²SCAN": 6.2, "PBEsol": 7.4}, "principal_values_in_HSE06_MHz": [22.4, 6.75, 6.69], "axis_of_b_in_HSE06": "-0.39 0.68 0.62", "quadrupole_coupling_eQVzz/h_MHz": {"HSE06": -2.53, "DD-PBE0": -2.5, "r²SCAN": -2.37, "PBEsol": -1.89}, "η_in_HSE06": 0.05}, {"nucleus": "¹¹B", "count": 1, "place_Å": "2.30 -0.52 2.30", "from_the_nearest_atom_with_the_most_spin_Å": 1.51, "neighbours": "4 N at 1.51 to 1.59 Å", "spin_on_each_atom": {"HSE06": -0.008, "DD-PBE0": -0.008, "r²SCAN": -0.009, "PBEsol": -0.002}, "spin_in_its_sphere_in_HSE06": {"s": -0.004, "p": -0.013}, "isotropic_a_MHz": {"HSE06": -18.6, "DD-PBE0": -18.0, "r²SCAN": -19.9, "PBEsol": -11.0}, "core's_part_of_a_in_HSE06_MHz": 2.14, "axial_b_MHz": {"HSE06": 2.63, "DD-PBE0": 2.57, "r²SCAN": 2.27, "PBEsol": 1.82}, "principal_values_in_HSE06_MHz": [-21.7, -20.9, -13.4], "axis_of_b_in_HSE06": "-0.53 0.66 -0.53", "quadrupole_coupling_eQVzz/h_MHz": {"HSE06": 0.48, "DD-PBE0": 0.48, "r²SCAN": 0.52, "PBEsol": 0.51}, "η_in_HSE06": 0.65}, {"nucleus": "¹¹B", "count": 2, "place_Å": "2.30 1.28 0.49", "from_the_nearest_atom_with_the_most_spin_Å": 1.52, "neighbours": "4 N at 1.52 to 1.59 Å", "spin_on_each_atom": {"HSE06": -0.005, "DD-PBE0": -0.004, "r²SCAN": -0.006, "PBEsol": 0.001}, "spin_in_its_sphere_in_HSE06": {"s": -0.004, "p": -0.011}, "isotropic_a_MHz": {"HSE06": -17.8, "DD-PBE0": -17.2, "r²SCAN": -19.2, "PBEsol": -10.2}, "core's_part_of_a_in_HSE06_MHz": 1.82, "axial_b_MHz": {"HSE06": 2.95, "DD-PBE0": 2.9, "r²SCAN": 2.61, "PBEsol": 2.14}, "principal_values_in_HSE06_MHz": [-21.1, -20.4, -11.9], "axis_of_b_in_HSE06": "-0.51 -0.51 0.69", "quadrupole_coupling_eQVzz/h_MHz": {"HSE06": -0.46, "DD-PBE0": -0.47, "r²SCAN": -0.54, "PBEsol": -0.6}, "η_in_HSE06": 0.82}, {"nucleus": "¹⁴N", "count": 2, "place_Å": "1.40 2.21 3.21", "from_the_nearest_atom_with_the_most_spin_Å": 2.44, "neighbours": "4 B at 1.56 to 1.59 Å", "spin_on_each_atom": {"HSE06": 0.039, "DD-PBE0": 0.039, "r²SCAN": 0.039, "PBEsol": 0.033}, "spin_in_its_sphere_in_HSE06": {"s": 0.003, "p": 0.03}, "isotropic_a_MHz": {"HSE06": 7.62, "DD-PBE0": 7.45, "r²SCAN": 7.99, "PBEsol": 5.6}, "core's_part_of_a_in_HSE06_MHz": -2.27, "axial_b_MHz": {"HSE06": 2.51, "DD-PBE0": 2.49, "r²SCAN": 2.51, "PBEsol": 2.08}, "principal_values_in_HSE06_MHz": [12.6, 5.14, 5.08], "axis_of_b_in_HSE06": "0.31 0.68 0.67", "quadrupole_coupling_eQVzz/h_MHz": {"HSE06": 0.17, "DD-PBE0": 0.16, "r²SCAN": 0.13, "PBEsol": 0.06}, "η_in_HSE06": 0.08}, {"nucleus": "¹⁴N", "count": 1, "place_Å": "3.22 0.40 3.22", "from_the_nearest_atom_with_the_most_spin_Å": 2.44, "neighbours": "4 B at 1.56 to 1.59 Å", "spin_on_each_atom": {"HSE06": 0.037, "DD-PBE0": 0.036, "r²SCAN": 0.036, "PBEsol": 0.031}, "spin_in_its_sphere_in_HSE06": {"s": 0.003, "p": 0.028}, "isotropic_a_MHz": {"HSE06": 7.23, "DD-PBE0": 7.07, "r²SCAN": 7.5, "PBEsol": 5.34}, "core's_part_of_a_in_HSE06_MHz": -2.14, "axial_b_MHz": {"HSE06": 2.36, "DD-PBE0": 2.34, "r²SCAN": 2.34, "PBEsol": 1.94}, "principal_values_in_HSE06_MHz": [12.0, 4.91, 4.83], "axis_of_b_in_HSE06": "0.66 0.34 0.66", "quadrupole_coupling_eQVzz/h_MHz": {"HSE06": 0.09, "DD-PBE0": 0.08, "r²SCAN": 0.07, "PBEsol": 0.06}}, {"nucleus": "¹¹B", "count": 2, "place_Å": "2.29 -0.53 -1.28", "from_the_nearest_atom_with_the_most_spin_Å": 3.06, "neighbours": "4 N at 1.47 to 1.59 Å", "spin_on_each_atom": {"HSE06": -0.002, "DD-PBE0": -0.002, "r²SCAN": -0.003, "PBEsol": 0.0}, "spin_in_its_sphere_in_HSE06": {"s": -0.001, "p": -0.003}, "isotropic_a_MHz": {"HSE06": -3.59, "DD-PBE0": -3.63, "r²SCAN": -4.88, "PBEsol": -3.89}, "core's_part_of_a_in_HSE06_MHz": 0.39, "axial_b_MHz": {"HSE06": 0.74, "DD-PBE0": 0.74, "r²SCAN": 0.75, "PBEsol": 0.82}, "principal_values_in_HSE06_MHz": [-4.67, -3.99, -2.12], "axis_of_b_in_HSE06": "-0.49 -0.05 0.87", "quadrupole_coupling_eQVzz/h_MHz": {"HSE06": -1.3, "DD-PBE0": -1.3, "r²SCAN": -1.3, "PBEsol": -1.17}, "η_in_HSE06": 0.13}], "agreement_between_methods": {"about": "Each is against HSE06. The overlap is 1 − Σ|s − s′|/Σ(|s| + |s′|) over all atoms, and is 1 where their spins are the same. The counts and the mean are over the shells above that have a principal value of 5 MHz or more in HSE06, and the mean is of the changes' sizes, in the principal value whose axis lies nearest to that of HSE06's largest. DD-PBE0 has nearly HSE06's share of exact exchange in this host, so their agreement is little test.", "DD-PBE0": {"overlap_of_the_atoms'_spins": 0.99, "shells_with_the_same_sign_of_a": "6 of 6", "same_strongest_shell": true, "mean_change_in_the_largest_principal_value_percent": 2}, "r²SCAN": {"overlap_of_the_atoms'_spins": 0.93, "shells_with_the_same_sign_of_a": "6 of 6", "same_strongest_shell": true, "mean_change_in_the_largest_principal_value_percent": 6}, "PBEsol": {"overlap_of_the_atoms'_spins": 0.81, "shells_with_the_same_sign_of_a": "6 of 6", "same_strongest_shell": true, "mean_change_in_the_largest_principal_value_percent": 30}}, "host_crystal": {"space_group": "F-43m", "primitive_cell_Å": ["1.8049 -1.8049 0.0000", "-1.8049 0.0000 -1.8049", "1.8049 1.8049 0.0000"], "supercell_matrix": [[-3, 0, 3], [-3, 0, -3], [-3, -6, -3]], "nearest_image_Å": 10.8}, "run_times": ["a rough start in PBEsol or PBEsol+U, an HSE06 relaxation, and the couplings in HSE06 and then in the three other methods, in VASP (215 atoms): 2,177 s on 16 vCPUs (Intel Xeon)."]}